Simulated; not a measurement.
{"formula": "GaVO4", "space_group": "Pnc2", "property": "dielectric response", "method": {"name": "r²SCAN perturbation theory, at 0 K", "program": "dft"}, "notes": ["The indices and the reflectance, at normal incidence, hold well below the gap and above the vibrations, and the polarisability is by Clausius and Mossotti's relation. A single permittivity is a mean over directions, and the single index and the reflectance follow from the mean electronic permittivity. The principal indices are listed lowest first, and the birefringence is their spread.", "Tensors have x along a and y in the plane of a and b, and a Born tensor is that of the atom at its site's listed position, with a row for each direction of the field. An element's sites are numbered in the structure's order.", "The listed frequencies are harmonic, at Γ and transverse, with each degenerate set given once. Stability away from Γ wasn't calculated.", "The static permittivity is for a cell that keeps its shape, so it leaves out any part from a piezoelectric strain.", "The remaining notes are on the crystal's structure and ground state.", "In our tests on thirteen oxides of pentavalent V, the gap in r²SCAN was from 13% narrower than the measured one to 30% wider, and more often wider."], "caution": "Some of these results are doubtful; see the notes after them.", "values": {"static_permittivity": 26.6, "electronic_permittivity": 6.23, "ionic_permittivity": 20.4, "refractive_index": 2.5, "principal_refractive_indices": [2.335, 2.524, 2.62], "birefringence": 0.286, "reflectance_below_the_gap": 0.183, "electronic_polarisability_Å3_per_formula_unit": 8.88, "static_permittivity_tensor": [[29.5, 0, 0], [0, 36.2, 0], [0, 0, 14.2]], "electronic_permittivity_tensor": [[6.37, 0, 0], [0, 6.87, 0], [0, 0, 5.45]], "born_charges_e": [{"site": "Ga", "mean": 4.03, "tensor": [[4.9, 0.93, 0], [-0.48, 3.9, 0], [0, 0, 3.29]]}, {"site": "V", "mean": 5.72, "tensor": [[5.04, -0.88, 0], [0.74, 7.06, 0], [0, 0, 5.05]]}, {"site": "O1", "mean": -2.42, "tensor": [[-3.17, 1.1, -0.48], [1.33, -2.27, -0.1], [-0.4, -0.07, -1.83]]}, {"site": "O2", "mean": -2.45, "tensor": [[-1.8, -0.75, 0.38], [-1.24, -3.21, 1.81], [0.78, 1.54, -2.34]]}], "infrared_active_frequencies_cm-1": [138, 185, 189, 195, 221, 225, 294, 315, 317, 326, 360, 373, 388, 399, 449, 453, 460, 475, 501, 529, 574, 619, 676, 767, 798], "permittivity_that_each_adds": [2.69, 3.53, 0.51, 2.6, 0.95, 0.93, 0.11, 0.42, 1.42, 0.46, 0.47, 0.01, 0.73, 0.01, 0.01, 0.2, 0.08, 2.0, 0.45, 0.59, 1.06, 0.42, 0.47, 0.2, 0.11], "other_optical_frequencies_cm-1": [230, 296, 347, 440, 468, 575, 655, 887], "highest_polar_longitudinal_frequency_cm-1": 873}, "structure": {"cell": {"a": 4.766, "b": 4.408, "c": 5.573}, "sites": [["Ga", "2a", 0, 0, 0], ["V", "2b", 0.5, 0, 0.3549], ["O", "4c", 0.1861, 0.2186, 0.2766], ["O", "4c", 0.3393, 0.7435, 0.5409]], "relaxed_in": "r²SCAN", "starting_structure": "a calculated one from the Alexandria database"}, "ground_state": {"method": "r²SCAN", "program": "dft", "energy_above_hull_meV_per_atom": 43, "magnetic_order": "none"}, "notes_on_the_results": {"notes": ["The k-mesh may be coarse for the vibrations. It wasn't refined further, since a small error in their forces would change the static permittivity by under 4%.", "Of the 20.4 that the ions add to the mean permittivity, 3.53 comes from the vibration at 185 cm⁻¹ (kinetic energy 62% Ga, 26% O and 12% V), 2.69 from that at 138 cm⁻¹ (77% Ga and 18% V) and 2.60 from that at 195 cm⁻¹ (62% Ga and 30% O). The polar vibrations' mean frequency, weighted by what each adds and taken over inverse squares, is 221 cm⁻¹.", "The lowest optical vibration's kinetic energy is 77% Ga and 18% V, and the highest one's 90% O.", "The remaining notes are on the crystal's structure and ground state.", "The crystal lies 43 meV per atom above another structure of this formula, one built by analogy with a form of InVO₄, in space group Cmcm."], "on_the_method": {"known_error": "In our tests against measurements, in r²SCAN, electronic permittivities over 5, in transition metals' compounds, were typically 16% too high (12 crystals), and static ones from 20 to 40 were 16% off (20, mostly measured at room temperature)."}}, "run_times": {"this_property": ["r²SCAN DFPT Γ-point phonons, permittivity and Born charges with their ground state (12 atoms, 120 k-points, further k-points of its own for the field's response): 42 s on 16 vCPUs (Intel Xeon)."]}}